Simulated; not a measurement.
{"formula": "Sr2P2S6·10H2O", "space_group": "P-1", "property": "band gap", "method": {"name": "HSE06, without phonons or spin–orbit coupling, but for the values that name the coupling", "program": "dft", "known_error": "In our tests on crystals other than halides to which it gave 4 to 6 eV, HSE06 missed 14 measured band gaps by 0.4 eV on average, nearly always too narrow, and 28 edges of absorption by as much, either way."}, "notes": ["Coordinates of k are in the reciprocal axes of the conventional cell."], "values": {"band_gap_eV": 4.55, "gap_type": "indirect, but nearly direct", "valence_top_at": "Γ", "conduction_bottom_at": "zone-boundary point k = (0.5, −0.5, 0)", "least_direct_gap_eV": 4.58, "least_direct_gap_at": "zone-boundary point k = (0.5, −0.5, 0)", "band_gap_with_spin_orbit_eV": 4.55}, "structure": {"cell": {"a": 8.24, "b": 9.047, "c": 12.604, "alpha": 91.49, "beta": 100.78, "gamma": 92.48}, "sites": [["Sr", "2i", 0.0056, -0.0012, 0.3249], ["Sr", "2i", 0.4734, 0.4865, 0.8187], ["H", "2i", 0.019, 0.7582, 0.4955], ["H", "2i", 0.0542, 0.2771, 0.1913], ["H", "2i", 0.0773, 0.2649, 0.8341], ["H", "2i", 0.1065, 0.3539, 0.7335], ["H", "2i", 0.097, 0.6032, 0.7174], ["H", "2i", 0.1642, 0.3181, 0.3028], ["H", "2i", 0.1714, 0.2174, 0.5344], ["H", "2i", 0.1597, 0.6196, 0.1493], ["H", "2i", 0.1877, 0.5395, 0.6298], ["H", "2i", 0.2149, 0.5888, 0.272], ["H", "2i", 0.2222, 0.5826, 0.9747], ["H", "2i", 0.2666, 0.4198, 0.9972], ["H", "2i", 0.29, 0.9591, 0.5615], ["H", "2i", 0.3391, 0.8588, 0.6577], ["H", "2i", 0.3804, 0.9047, 0.4014], ["H", "2i", 0.3708, 0.0763, 0.4108], ["H", "2i", 0.3709, 0.18, 0.1159], ["H", "2i", 0.3785, 0.1523, 0.8778], ["H", "2i", 0.4363, 0.8345, 0.1308], ["H", "2i", 0.529, 0.764, 0.9697], ["P", "2i", 0.1053, 0.9223, 0.0103], ["P", "2i", 0.4553, 0.6153, 0.4971], ["O", "2i", 0.0557, 0.274, 0.2692], ["O", "2i", 0.0627, 0.1656, 0.5103], ["O", "2i", 0.0923, 0.2535, 0.7592], ["O", "2i", 0.1798, 0.5315, 0.7064], ["O", "2i", 0.2306, 0.559, 0.1998], ["O", "2i", 0.2639, 0.9361, 0.6321], ["O", "2i", 0.3123, 0.9829, 0.4225], ["O", "2i", 0.312, 0.5141, 0.977], ["O", "2i", 0.428, 0.2679, 0.0939], ["O", "2i", 0.4728, 0.2246, 0.8852], ["S", "2i", 0.0027, 0.2868, 0.0008], ["S", "2i", 0.2057, 0.5888, 0.4579], ["S", "2i", 0.2316, 0.9469, 0.8901], ["S", "2i", 0.2392, 0.9728, 0.1597], ["S", "2i", 0.442, 0.2777, 0.6147], ["S", "2i", 0.4565, 0.2948, 0.3524]], "relaxed_in": "r²SCAN+rVV10", "starting_structure": "a measured one from the Crystallography Open Database"}, "ground_state": {"method": "r²SCAN+rVV10", "program": "dft", "energy_above_hull_meV_per_atom": 25, "band_gap_eV": 3.76, "magnetic_order": "none"}, "notes_on_the_results": {"notes": ["Spin–orbit coupling doesn't change the gap in r²SCAN on this structure, and so is taken not to change HSE06's."]}, "run_times": {"this_property": ["HSE06 single point with band energies (80 atoms, 6 k-points, bands at 6 k-points): 35 s on 32 vCPUs (AMD EPYC).", "r²SCAN single point, 2 runs (80 atoms): 12 s (12 k-points) and 29 s (48 k-points) on 16 vCPUs (AMD EPYC).", "r²SCAN single point with band energies, 2 runs (80 atoms, 12 k-points): 43 s (bands at 60 k-points) and 47 s (bands at 67 k-points) on 16 vCPUs (AMD EPYC).", "r²SCAN+SOC single point with band energies (80 atoms, 12 k-points, with a search for the band edges over many further k-points): 57 s on 16 vCPUs (AMD EPYC).", "Together these used 69 vCPU-minutes.", "Of these, the runs added for a study of the band edges with spin–orbit coupling (methods run: r²SCAN, r²SCAN+SOC) used 50 vCPU-minutes.", "A calculation may also rest on runs that weren't added for it."]}}